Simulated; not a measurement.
{"formula": "ZrTi2Rh2In3", "space_group": "Amm2", "property": "electric field gradients and quadrupole couplings", "method": {"name": "r²SCAN", "program": "dft", "known_error": "In our tests on 74 crystals, 83 quadrupole couplings of various elements lay typically 10% from the measured ones, and within 25% four times in five, though small ones can be far off."}, "notes": ["The gradients are for atoms at rest. Vzz is the tensor's principal value of largest size. A coupling is the size of eQVzz/h, for the isotope's tabulated quadrupole moment Q (Stone, IAEA, INDC(NDS)-0833, 2021). A site's number counts its element's sites in the structure's order.", "Spin–orbit coupling is left out, which can move the gradients at and beside In. In our tests it moved some heavy elements' by next to nothing, and Bi's in Bi₂Se₃ by over half."], "caution": "Some of these results are doubtful; see the notes after them.", "values": {"sites": {"Zr": {"Vzz_1e21_V_per_m2": 7.9, "asymmetry": 0.28, "isotope": "91Zr", "quadrupole_coupling_size_MHz": 33.6, "highest_NQR_line_MHz": 9.94}, "Ti": {"Vzz_1e21_V_per_m2": 3.46, "asymmetry": 0.35, "isotope": "49Ti", "quadrupole_coupling_size_MHz": 20.7, "highest_NQR_line_MHz": 4.38}, "Rh": {"Vzz_1e21_V_per_m2": 8.39, "asymmetry": 0.17}, "In1": {"Vzz_1e21_V_per_m2": -7.19, "asymmetry": 0.67, "Vzz_axis": "along b", "isotope": "115In", "quadrupole_coupling_size_MHz": 134, "highest_NQR_line_MHz": 21.5}, "In2": {"Vzz_1e21_V_per_m2": -10.5, "asymmetry": 0.47, "Vzz_axis": "at 39° to its shortest bond (to Rh)", "isotope": "115In", "quadrupole_coupling_size_MHz": 197, "highest_NQR_line_MHz": 32.2}}}, "structure": {"cell": {"a": 3.162, "b": 12.727, "c": 7.336}, "sites": [["Zr", "2a", 0, 0, 0], ["Ti", "4d", 0, 0.2101, 0.3669], ["Rh", "4e", 0.5, 0.1709, 0.0815], ["In", "2b", 0.5, 0, 0.3501], ["In", "4e", 0.5, 0.12, 0.6947]], "relaxed_in": "r²SCAN", "starting_structure": "a calculated one from the Open Quantum Materials Database"}, "ground_state": {"method": "r²SCAN", "program": "dft", "energy_above_hull_meV_per_atom": 22, "magnetic_order": "none"}, "notes_on_the_results": {"notes": ["By Löwdin's projections, In1's p orbital along the axis of Vzz holds 0.92 electrons, and the two across it 0.74 each on average; In2's p orbital along the axis of Vzz holds 0.93 electrons, and the two across it 0.75 each on average. These counts move charge from anions to cations, so they compare only between sites with like neighbours, and to about 0.03 electron. In our tests an imbalance of under 0.2 electron followed the gradient poorly.", "At Zr, Ti and Rh, a coarser mesh of k-points may change the gradient by up to a quarter, or by 0.04 × 10²¹ V/m² where it is small."]}, "run_times": {"this_property": ["r²SCAN single point with electric field gradients, 2 runs (8 atoms): 18 s (1,280 k-points) and 25 s (2,688 k-points) on 16 vCPUs (AMD EPYC).", "r²SCAN single point (8 atoms, 600 k-points): 44 s on 4 vCPUs (AMD EPYC).", "Together these used 14 vCPU-minutes."]}}